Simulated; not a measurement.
{"formula": "HfTiN2", "space_group": "R-3m", "property": "optical response and colour of a metal", "method": {"name": "r²SCAN", "program": "dft", "known_error": "In our tests on 21 metals, its reflectance near 633 nm missed the measured one by 4 percentage points in the median, but by 19 to 28 in copper, TiN and AuAl₂, and in an earlier test by 38 in VN."}, "notes": ["The spectrum is that of independent particles, without local fields or spin–orbit coupling. The free electrons' damping isn't calculated, but taken as 0.1 eV. The transitions between bands are smeared by 0.1 eV, and their lifetimes, which would smooth peaks and dips, are left out.", "A reflectance is a flat surface's at normal incidence, and the colour is that of its mirror reflection in daylight. They and ε are means over polarisations. The film is free-standing and has that mean ε, and the sunlight is AM1.5G. The sphere is far smaller than the wavelength, and a value for a range is a mean over photon energy.", "The lowest plasmon is taken as the first energy at which ε₁ rises through zero with an ε₂ under 2, or under 5 if that zero is sharp. The strongest peak of energy loss can lie far higher. Over 8 eV ε₁ often grazes zero, so the plasmon can be many eV wide, and another zero could have counted. Its energy hasn't been tested against measurement."], "values": {"unscreened_plasma_energy_of_free_electrons_eV": 7.12, "least_unscreened_plasma_energy_over_polarisations_eV": 6.43, "polarisation_of_plasmon_and_onset": "across c", "lowest_plasmon_eV": 15.43, "interband_onset_eV": null, "reflectance_percent": {"450 nm": 45, "550 nm": 75, "633 nm": 85, "650 nm": 86}, "permittivity_at_633_nm": {"ε1": -11, "ε2": 3.7}, "interband_ε2": {"0.5 eV": 79, "0.75 eV": 32, "1 eV": 11, "1.25 eV": 6.5, "1.5 eV": 4.9, "2 eV": 2.9, "3 eV": 2.2, "5 eV": 4.3}, "plasmonic_quality_−ε1/ε2_at_633_nm": 3.1, "colour_CIELAB": {"L*": 89, "a*": -2, "b*": 26, "C*": 26}, "sunlight_absorbed_by_an_opaque_piece_percent": 21, "daylight_through_a_10_nm_film_percent": 62, "width_of_hyperbolic_range_eV": 0.0, "absorption_of_a_small_sphere_in_water_um2_per_um3": {"400 to 700 nm": 52, "700 to 1350 nm": 1.8}, "mean_interband_ε2_from_800_to_2500_nm": 22}, "structure": {"cell": {"a": 3.119, "c": 15.106}, "sites": [["Hf", "3a", 0, 0, 0], ["Ti", "3b", 0, 0, 0.5], ["N", "6c", 0, 0, 0.2474]], "relaxed_in": "r²SCAN", "starting_structure": "a calculated one from the Materials Project"}, "ground_state": {"method": "r²SCAN", "program": "dft", "energy_above_hull_meV_per_atom": 41, "magnetic_order": "none"}, "notes_on_the_results": {"notes": ["The free electrons' plasma energy is 7.12 eV (7.4 across c and 6.4 along c). The plasmon is given for light polarised across c, where the crystal conducts best. That polarisation's ε₁ first rises through zero at 3.00 eV, but with an ε₂ of 2.5 that is too damped to count as a plasmon. With such a loss a zero counts only if its width is under a fifth of its energy, and this one's width is 0.83 eV. The lowest zero that is sharp, or has little loss, is the plasmon at 15.43 eV.", "Up to 8 eV, the mean ε₂ of the transitions between bands has a local peak of 8.7 at 6.3 eV. For light polarised across c, the ε₂ of the transitions between bands is already over 1 at 0.3 eV, the lowest energy that is looked at, so no onset is given. A clear window, in which it stays under 1 just above the plasmon, is looked for only where the plasmon lies under 5 eV.", "At 633 nm, depending on the polarisation, it reflects 86% across c and 83% along c, a contrast of 3 points.", "Between 0.5 and 5 eV, a small sphere of it in water absorbs with its most prominent peak at 2.57 eV, where its cross-section for each volume is 91 μm² per μm³ and ε is −2.8 + 2.6i for the polarisation that absorbs most. The sphere's plasmon needs ε₁ near −3.5 and a small ε₂.", "From 3.00 eV to 3.22 eV, ε₁ is negative for one polarisation and positive for another, and that is the widest of several such stretches. But to count as hyperbolic it has to be larger in size than ε₂ in both, and no such range is 0.05 eV wide. Within that stretch it comes nearest at 3.12 eV, where ε is 0.73 + 2.5i across c and −0.64 + 2.3i along c."]}, "run_times": {"this_property": ["r²SCAN single point with independent-particle optics (4 atoms, 1,372 k-points, 25 empty bands): 11 min on 4 vCPUs (AMD EPYC)."]}}